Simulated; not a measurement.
{"formula": "AgSe2O5", "space_group": "C2/c", "property": "band gap and magnetic moments under pressure", "method": {"name": "r²SCAN+rVV10, from cells of slightly less and more volume with the shape and atoms relaxed, at 0 K", "program": "dft", "known_error": "In our tests of r²SCAN on nine mostly stiff crystals without moments, the gap's dE/d ln V was on average 1.0 eV from the measured one and its dE/dP 7 meV per GPa, though a soft crystal's error per GPa can be many times that, and those tests say nothing of a magnet's slopes."}, "notes": ["Its molecules, chains or layers are only weakly bound to one another, so the modulus, and any slope per GPa, is rough.", "The remaining notes are on the crystal's structure and ground state.", "Without a U, the gap in r²SCAN+rVV10 of a compound with moments on an open d shell can be several times too narrow.", "r²SCAN+rVV10 can choose the wrong magnetic order, or give one to a crystal that really has none."], "caution": "Some of these results are doubtful; see the notes after them.", "structure": {"cell": {"a": 12.396, "b": 5.534, "c": 7.42, "beta": 110.56}, "sites": [["Ag", "4a", 0, 0, 0], ["Se", "8f", 0.1418, 0.4314, 0.3307], ["O", "4e", 0, 0.5765, 0.25], ["O", "8f", 0.1333, 0.2492, 0.1468], ["O", "8f", 0.1325, 0.2451, 0.5038]], "relaxed_in": "r²SCAN+rVV10", "starting_structure": "a guess, made by putting other elements into another crystal's structure, and relaxing or resizing it with learned potentials"}, "values": {"gap_slope_with_pressure_meV_per_GPa": -10.8, "gap_slope_with_log_volume_eV": 0.29, "least_direct_gap_slope_with_log_volume_eV": 0.29, "log_moment_slope_with_log_volume": -0.41, "hydrostatic_bulk_modulus_GPa": 27.0}, "ground_state": {"method": "r²SCAN+rVV10", "program": "dft", "energy_above_hull_meV_per_atom": 6, "band_gap_eV": 0.45, "magnetic_order": "antiferromagnetic"}, "notes_on_the_results": {"notes": ["With 2% less and more volume (steps of 0.02 in ln V), and the shape and atoms relaxed, in the same magnetic order, the pressure changes by +0.58 and −0.50 GPa, which is a bulk modulus of 27.0 GPa. Each 1% of volume changes a by 0.31%, b by 0.27% and c by 0.39%, and the angles too.", "The r²SCAN+rVV10 gap changes by −6 meV when squeezed and by +5 meV when stretched, so dE/d ln V is 0.29 eV and dE/dP is −10.8 meV per GPa.", "The gap stays direct, so the least direct gap has nearly the same slope.", "The integral of the spin density's size, which is 0.10 μB per atom, changes by +0.79% when squeezed and by −0.83% when stretched, so d ln m/d ln V is −0.41.", "A slope of under 1 eV in the volume is within the method's error, so even its sign is unsure."]}, "run_times": {"this_property": ["r²SCAN+rVV10 relaxation in a fixed cell, 7 runs (32 atoms, 105 k-points, spin-polarised): from 38 s (1 step) to 90 s (6 steps) on 16 vCPUs (AMD EPYC), summing to 7.7 min.", "r²SCAN+rVV10 single point with band energies, 3 runs (32 atoms, 105 k-points, spin-polarised): from 39 s (bands at 36 k-points) to 43 s (bands at 33 k-points) on 16 vCPUs (AMD EPYC), summing to 2.1 min.", "Together these used 2.6 vCPU-hours."]}}